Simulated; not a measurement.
{"material": "β-Al₀.₅Ga₁.₅O₃/β-AlGaO₃ on β-Ga₂O₃(010)", "family": "junctions of β-Ga₂O₃'s alloys", "design": {"substrate": "beta-Ga2O3", "face": "010", "first": "beta-Al0.5Ga1.5O3", "second": "beta-AlGaO3"}, "junction": "β-Al₀.₅Ga₁.₅O₃/β-AlGaO₃ on β-Ga₂O₃(010)", "structure": "β-gallia", "substrate": "β-Ga₂O₃", "face": "(010)", "method": {"program": "dft", "version": "0.2.0 for most permittivities and relaxations of superlattices", "settings": "PAW at 520 eV. Each layer is relaxed in r²SCAN as a strained bulk crystal. Its band edges are those of a dielectric-dependent hybrid, which is PBE0 with its share of exact exchange set once to the inverse of the layer's electronic permittivity in r²SCAN. r²SCAN adds the shifts from a finer k-mesh and from spin–orbit coupling. The potentials at the atoms of an r²SCAN superlattice line up the two layers, whose middles are held while the interfaces relax, and the barriers are the mean of its two interfaces'."}, "check_against_measurements": {"summary": "The barrier for electrons was compared with 10 measured junctions of β-(Al,Ga)₂O₃ on β-Ga₂O₃ (Bhuiyan et al., 2020, 2021 and 2023; Wakabayashi et al., 2018), each a valence offset from photoemission plus measured gaps, with up to 52% Al, which was rounded to eighths. Its mean error was 0.07 eV in a value and 0.12 eV in a change between two junctions, but nine of the ten come from one laboratory and are uncertain by 0.15 to 0.2 eV, and four are on (100), which isn't offered here since its calculated value depends by up to 0.2 eV on where the alloy's cell is cut. The barrier for holes, on which the type of alignment rests, failed its check, and the face's effect, alloys with In or more Al, other substrates and the gaps are unchecked.", "properties": {"barrier for electrons": {"bar": "met", "least_change_taken_as_resolved": "0.2 eV"}}, "failed": {"barrier for holes": "an error in a change of 0.133 eV, against a bar of 0.06 and 0.125 for predicting no change"}}, "warnings": "An alloy is one small ordered cell, the interfaces are undoped, and the atoms don't vibrate. Whether a layer could be grown, or would relax its strain, separate or take another structure, is untested.", "definitions": "The barrier for electrons is the second layer's conduction edge less the first's, and that for holes is the first's valence edge less the second's. Of the four methods, the last is the result, and the only one that the check against measurements speaks of. The substrate only sets the lattice in the plane. Strain is positive under tension, against a lattice that in an alloy is interpolated linearly between calculated ones.", "barriers_from_the_first_layer_into_the_second_eV": {"r²SCAN": {"electrons": 0.546, "holes": -0.087}, "HSE06": {"electrons": 0.527, "holes": -0.052}, "dielectric-dependent hybrid": {"electrons": 0.598, "holes": 0.078}, "that hybrid with spin–orbit coupling": {"electrons": 0.598, "holes": 0.078}}, "calculated_alignment": "between straddling and staggered, as one barrier is under 0.1 eV", "layers": [{"material": "β-Al₀.₅Ga₁.₅O₃", "is_an_ordered_model_of_an_alloy": true, "strains_along_the_cell_vectors_in_the_plane_percent": [0.83, 0.92], "principal_strains_in_the_plane_percent": [0.82, 0.96], "strain_along_the_growth_percent": -0.83, "mean_bonds_A": {"Al–O": 1.945, "Ga–O": 1.995, "Ga–O in tetrahedra": 1.848}, "electronic_permittivity_r2scan": 3.57, "share_of_exact_exchange": 0.28, "orbitals_of_the_edges_r2scan": {"valence": {"O 2p": 0.983, "Ga 4p": 0.006, "Ga 3d": 0.006}, "conduction": {"O 2s": 0.303, "O 2p": 0.046, "Al 3s": 0.075, "Ga 4s": 0.559, "Ga 4p": 0.016}}, "gap_eV": {"r²SCAN": 3.278, "HSE06": 4.406, "dielectric-dependent hybrid": 5.439, "that hybrid with spin–orbit coupling": 5.44}, "structure_before_relaxing_A": {"symbols": ["O", "O", "O", "O", "O", "O", "O", "O", "O", "O", "O", "O", "Al", "Al", "Ga", "Ga", "Ga", "Ga", "Ga", "Ga"], "cell": [[5.809, 0.0, 0.0], [-2.925066, 11.899769, 0.0], [0.0, 0.0, 2.991042]], "positions": [[0.156354, 1.963462, 0.0], [2.764431, 2.05866, 0.0], [0.04208, 5.902285, 0.0], [2.841854, 5.997484, 0.0], [0.119503, 9.841109, 0.0], [2.72758, 9.936307, 0.0], [4.304387, 0.047599, 1.495521], [1.582036, 3.891225, 1.495521], [4.190113, 3.986423, 1.495521], [-1.306179, 7.913346, 1.495521], [1.301898, 8.008545, 1.495521], [-1.420453, 11.85217, 1.495521], [2.990452, 4.045922, 0.0], [-0.106518, 7.853848, 0.0], [1.356015, 1.903963, 1.495521], [1.527919, 9.995806, 1.495521], [4.354899, 1.070979, 0.0], [-1.470965, 10.82879, 0.0], [-0.008432, 4.878905, 1.495521], [2.892366, 7.020864, 1.495521]]}, "structure_after_relaxing_A": {"symbols": ["O", "O", "O", "O", "O", "O", "O", "O", "O", "O", "O", "O", "Al", "Al", "Ga", "Ga", "Ga", "Ga", "Ga", "Ga"], "cell": [[5.809, 0.0, 0.0], [-2.925066, 11.899769, 0.0], [0.0, 0.0, 2.982012]], "positions": [[0.155898, 1.981749, 0.0], [2.794061, 2.137197, 0.0], [0.035914, 5.950538, 0.0], [2.84802, 5.949231, 0.0], [0.089873, 9.762572, 0.0], [2.728036, 9.91802, 0.0], [4.297626, 0.031885, 1.491006], [1.61184, 3.928555, 1.491006], [4.146273, 4.044425, 1.491006], [-1.262339, 7.855344, 1.491006], [1.272094, 7.971214, 1.491006], [-1.413692, 11.867884, 1.491006], [2.977465, 4.0897, 0.0], [-0.093531, 7.810069, 0.0], [1.386395, 1.920402, 1.491006], [1.497539, 9.979367, 1.491006], [4.353545, 1.100213, 0.0], [-1.469611, 10.799557, 0.0], [-0.017654, 4.879998, 1.491006], [2.901588, 7.019771, 1.491006]]}}, {"material": "β-AlGaO₃", "is_an_ordered_model_of_an_alloy": true, "strains_along_the_cell_vectors_in_the_plane_percent": [1.66, 1.85], "principal_strains_in_the_plane_percent": [1.64, 1.93], "strain_along_the_growth_percent": -1.58, "mean_bonds_A": {"Al–O": 1.942, "Ga–O in tetrahedra": 1.854}, "electronic_permittivity_r2scan": 3.37, "share_of_exact_exchange": 0.297, "orbitals_of_the_edges_r2scan": {"valence": {"O 2p": 0.981, "Ga 4p": 0.008}, "conduction": {"O 2s": 0.3, "O 2p": 0.061, "Al 3s": 0.198, "Ga 4s": 0.422, "Ga 4p": 0.018}}, "gap_eV": {"r²SCAN": 3.737, "HSE06": 4.881, "dielectric-dependent hybrid": 6.115, "that hybrid with spin–orbit coupling": 6.116}, "structure_before_relaxing_A": {"symbols": ["O", "O", "O", "O", "O", "O", "O", "O", "O", "O", "O", "O", "Al", "Al", "Al", "Al", "Ga", "Ga", "Ga", "Ga"], "cell": [[5.809, 0.0, 0.0], [-2.925066, 11.899769, 0.0], [0.0, 0.0, 2.942612]], "positions": [[0.156354, 1.963462, 0.0], [2.764431, 2.05866, 0.0], [0.04208, 5.902285, 0.0], [2.841854, 5.997484, 0.0], [0.119503, 9.841109, 0.0], [2.72758, 9.936307, 0.0], [4.304387, 0.047599, 1.471306], [1.582036, 3.891225, 1.471306], [4.190113, 3.986423, 1.471306], [-1.306179, 7.913346, 1.471306], [1.301898, 8.008545, 1.471306], [-1.420453, 11.85217, 1.471306], [2.990452, 4.045922, 0.0], [-0.106518, 7.853848, 0.0], [1.356015, 1.903963, 1.471306], [1.527919, 9.995806, 1.471306], [4.354899, 1.070979, 0.0], [-1.470965, 10.82879, 0.0], [-0.008432, 4.878905, 1.471306], [2.892366, 7.020864, 1.471306]]}, "structure_after_relaxing_A": {"symbols": ["O", "O", "O", "O", "O", "O", "O", "O", "O", "O", "O", "O", "Al", "Al", "Al", "Al", "Ga", "Ga", "Ga", "Ga"], "cell": [[5.809, 0.0, 0.0], [-2.925066, 11.899769, 0.0], [0.0, 0.0, 2.927117]], "positions": [[0.203395, 1.934882, 0.0], [2.757639, 2.091436, -0.0], [0.047462, 5.9645, 0.0], [2.836473, 5.935269, 0.0], [0.126295, 9.808333, 0.0], [2.680539, 9.964887, 0.0], [4.299005, -0.014615, 1.463558], [1.588828, 3.858448, 1.463558], [4.143072, 4.015002, 1.463558], [-1.259138, 7.884767, 1.463558], [1.295106, 8.041321, 1.463558], [-1.415071, 11.914385, 1.463558], [2.954693, 4.054115, 0.0], [-0.070759, 7.845654, -0.0], [1.391774, 1.89577, 1.463558], [1.49216, 10.003999, 1.463558], [4.36664, 1.090225, 0.0], [-1.482705, 10.809544, 0.0], [-0.020172, 4.85966, 1.463558], [2.904107, 7.040109, 1.463558]]}}], "superlattice": {"thicknesses_A": {"β-Al₀.₅Ga₁.₅O₃": 10.4, "β-AlGaO₃": 10.2}, "atoms_held": [2, 5, 9, 12, 16, 19, 22, 25, 29, 32, 36, 39, 44, 47, 50, 53, 58, 61, 64, 67, 71, 74, 78, 81, 85, 88, 93, 96, 100, 103, 107, 110, 113, 116, 121, 124, 127, 130, 135, 138], "structure_before_relaxing_A": {"symbols": ["O", "O", "O", "O", "O", "O", "O", "O", "O", "O", "O", "O", "O", "O", "O", "O", "O", "O", "O", "O", "O", "O", "O", "O", "O", "O", "O", "O", "O", "O", "O", "O", "O", "O", "O", "O", "O", "O", "O", "O", "O", "O", "Al", "Al", "Al", "Al", "Al", "Al", "Al", "Ga", "Ga", "Ga", "Ga", "Ga", "Ga", "Ga", "Ga", "Ga", "Ga", "Ga", "Ga", "Ga", "Ga", "Ga", "Ga", "Ga", "Ga", "Ga", "Ga", "Ga", "O", "O", "O", "O", "O", "O", "O", "O", "O", "O", "O", "O", "O", "O", "O", "O", "O", "O", "O", "O", "O", "O", "O", "O", "O", "O", "O", "O", "O", "O", "O", "O", "O", "O", "O", "O", "O", "O", "O", "O", "O", "O", "Al", "Al", "Al", "Al", "Al", "Al", "Al", "Al", "Al", "Al", "Al", "Al", "Al", "Al", "Ga", "Ga", "Ga", "Ga", "Ga", "Ga", "Ga", "Ga", "Ga", "Ga", "Ga", "Ga", "Ga", "Ga"], "cell": [[5.809, 0.0, 0.0], [-2.925066, 11.899769, 0.0], [0.0, 0.0, 20.681952]], "positions": [[0.155898, 1.981749, 0.0], [0.155898, 1.981749, 2.982012], [0.155898, 1.981749, 5.964024], [0.155898, 1.981749, 8.946036], [2.794061, 2.137197, 2.982012], [2.794061, 2.137197, 5.964024], [2.794061, 2.137197, 8.946036], [0.035914, 5.950538, 0.0], [0.035914, 5.950538, 2.982012], [0.035914, 5.950538, 5.964024], [0.035914, 5.950538, 8.946036], [2.84802, 5.949231, 2.982012], [2.84802, 5.949231, 5.964024], [2.84802, 5.949231, 8.946036], [0.089873, 9.762572, 0.0], [0.089873, 9.762572, 2.982012], [0.089873, 9.762572, 5.964024], [0.089873, 9.762572, 8.946036], [2.728036, 9.91802, 2.982012], [2.728036, 9.91802, 5.964024], [2.728036, 9.91802, 8.946036], [4.297626, 0.031885, 1.491006], [4.297626, 0.031885, 4.473018], [4.297626, 0.031885, 7.45503], [1.61184, 3.928555, 1.491006], [1.61184, 3.928555, 4.473018], [1.61184, 3.928555, 7.45503], [1.61184, 3.928555, 10.437042], [4.146273, 4.044425, 1.491006], [4.146273, 4.044425, 4.473018], [4.146273, 4.044425, 7.45503], [-1.262339, 7.855344, 1.491006], [-1.262339, 7.855344, 4.473018], [-1.262339, 7.855344, 7.45503], [-1.262339, 7.855344, 10.437042], [1.272094, 7.971214, 1.491006], [1.272094, 7.971214, 4.473018], [1.272094, 7.971214, 7.45503], [-1.413692, 11.867884, 1.491006], [-1.413692, 11.867884, 4.473018], [-1.413692, 11.867884, 7.45503], [-1.413692, 11.867884, 10.437042], [2.977465, 4.0897, 0.0], [2.977465, 4.0897, 2.982012], [2.977465, 4.0897, 5.964024], [2.977465, 4.0897, 8.946036], [-0.093531, 7.810069, 2.982012], [-0.093531, 7.810069, 5.964024], [-0.093531, 7.810069, 8.946036], [1.386395, 1.920402, 1.491006], [1.386395, 1.920402, 4.473018], [1.386395, 1.920402, 7.45503], [1.497539, 9.979367, 1.491006], [1.497539, 9.979367, 4.473018], [1.497539, 9.979367, 7.45503], [1.497539, 9.979367, 10.437042], [4.353545, 1.100213, 0.0], [4.353545, 1.100213, 2.982012], [4.353545, 1.100213, 5.964024], [4.353545, 1.100213, 8.946036], [-1.469611, 10.799557, 2.982012], [-1.469611, 10.799557, 5.964024], [-1.469611, 10.799557, 8.946036], [-0.017654, 4.879998, 1.491006], [-0.017654, 4.879998, 4.473018], [-0.017654, 4.879998, 7.45503], [2.901588, 7.019771, 1.491006], [2.901588, 7.019771, 4.473018], [2.901588, 7.019771, 7.45503], [2.901588, 7.019771, 10.437042], [0.203395, 1.934882, 11.900601], [0.203395, 1.934882, 14.827718], [0.203395, 1.934882, 17.754835], [2.757639, 2.091436, 11.900601], [2.757639, 2.091436, 14.827718], [2.757639, 2.091436, 17.754835], [2.757639, 2.091436, 0.0], [0.047462, 5.9645, 11.900601], [0.047462, 5.9645, 14.827718], [0.047462, 5.9645, 17.754835], [2.836473, 5.935269, 11.900601], [2.836473, 5.935269, 14.827718], [2.836473, 5.935269, 17.754835], [2.836473, 5.935269, 0.0], [0.126295, 9.808333, 11.900601], [0.126295, 9.808333, 14.827718], [0.126295, 9.808333, 17.754835], [2.680539, 9.964887, 11.900601], [2.680539, 9.964887, 14.827718], [2.680539, 9.964887, 17.754835], [2.680539, 9.964887, 0.0], [1.373939, 11.885154, 10.437042], [1.373939, 11.885154, 13.364159], [1.373939, 11.885154, 16.291276], [1.373939, 11.885154, 19.218393], [1.588828, 3.858448, 13.364159], [1.588828, 3.858448, 16.291276], [1.588828, 3.858448, 19.218393], [4.143072, 4.015002, 10.437042], [4.143072, 4.015002, 13.364159], [4.143072, 4.015002, 16.291276], [4.143072, 4.015002, 19.218393], [-1.259138, 7.884767, 13.364159], [-1.259138, 7.884767, 16.291276], [-1.259138, 7.884767, 19.218393], [1.295106, 8.041321, 10.437042], [1.295106, 8.041321, 13.364159], [1.295106, 8.041321, 16.291276], [1.295106, 8.041321, 19.218393], [1.509995, 0.014616, 13.364159], [1.509995, 0.014616, 16.291276], [1.509995, 0.014616, 19.218393], [2.954693, 4.054115, 11.900601], [2.954693, 4.054115, 14.827718], [2.954693, 4.054115, 17.754835], [-0.070759, 7.845654, 11.900601], [-0.070759, 7.845654, 14.827718], [-0.070759, 7.845654, 17.754835], [-0.070759, 7.845654, 0.0], [1.391774, 1.89577, 10.437042], [1.391774, 1.89577, 13.364159], [1.391774, 1.89577, 16.291276], [1.391774, 1.89577, 19.218393], [1.49216, 10.003999, 13.364159], [1.49216, 10.003999, 16.291276], [1.49216, 10.003999, 19.218393], [4.36664, 1.090225, 11.900601], [4.36664, 1.090225, 14.827718], [4.36664, 1.090225, 17.754835], [-1.482705, 10.809544, 11.900601], [-1.482705, 10.809544, 14.827718], [-1.482705, 10.809544, 17.754835], [-1.482705, 10.809544, 0.0], [-0.020172, 4.85966, 10.437042], [-0.020172, 4.85966, 13.364159], [-0.020172, 4.85966, 16.291276], [-0.020172, 4.85966, 19.218393], [2.904107, 7.040109, 13.364159], [2.904107, 7.040109, 16.291276], [2.904107, 7.040109, 19.218393]]}, "structure_after_relaxing_A": {"symbols": ["O", "O", "O", "O", "O", "O", "O", "O", "O", "O", "O", "O", "O", "O", "O", "O", "O", "O", "O", "O", "O", "O", "O", "O", "O", "O", "O", "O", "O", "O", "O", "O", "O", "O", "O", "O", "O", "O", "O", "O", "O", "O", "Al", "Al", "Al", "Al", "Al", "Al", "Al", "Ga", "Ga", "Ga", "Ga", "Ga", "Ga", "Ga", "Ga", "Ga", "Ga", "Ga", "Ga", "Ga", "Ga", "Ga", "Ga", "Ga", "Ga", "Ga", "Ga", "Ga", "O", "O", "O", "O", "O", "O", "O", "O", "O", "O", "O", "O", "O", "O", "O", "O", "O", "O", "O", "O", "O", "O", "O", "O", "O", "O", "O", "O", "O", "O", "O", "O", "O", "O", "O", "O", "O", "O", "O", "O", "O", "O", "Al", "Al", "Al", "Al", "Al", "Al", "Al", "Al", "Al", "Al", "Al", "Al", "Al", "Al", "Ga", "Ga", "Ga", "Ga", "Ga", "Ga", "Ga", "Ga", "Ga", "Ga", "Ga", "Ga", "Ga", "Ga"], "cell": [[5.809, 0.0, 0.0], [-2.925066, 11.899769, 0.0], [0.0, 0.0, 20.681952]], "positions": [[0.179167, 1.956023, -0.050748], [0.156176, 1.98312, 2.976589], [0.155898, 1.981749, 5.964024], [0.192058, 1.968161, 9.001367], [2.790193, 2.135312, 2.980342], [2.794061, 2.137197, 5.964024], [2.776419, 2.123865, 8.984148], [0.041275, 5.95832, 0.016995], [0.036444, 5.954606, 2.984289], [0.035914, 5.950538, 5.964024], [0.036939, 5.950766, 8.937911], [2.847531, 5.945272, 2.984322], [2.84802, 5.949231, 5.964024], [2.843072, 5.937634, 8.935237], [0.109186, 9.787343, -0.032122], [0.093619, 9.764721, 2.980404], [0.089873, 9.762572, 5.964024], [0.09401, 9.775309, 8.941558], [2.72756, 9.916709, 2.976524], [2.728036, 9.91802, 5.964024], [2.741911, 9.928612, 8.946828], [4.301386, 0.040376, 1.495587], [4.297626, 0.031885, 4.473018], [4.307211, 0.04559, 7.460711], [1.607599, 3.917563, 1.490461], [1.61184, 3.928555, 4.473018], [1.609567, 3.921964, 7.455793], [1.593328, 3.870844, 10.425066], [4.146984, 4.030228, 1.49688], [4.146273, 4.044425, 4.473018], [4.147586, 4.028721, 7.45443], [-1.262962, 7.869554, 1.496785], [-1.262339, 7.855344, 4.473018], [-1.262991, 7.854964, 7.450486], [-1.262697, 7.869345, 10.4172], [1.276147, 7.982282, 1.490344], [1.272094, 7.971214, 4.473018], [1.27346, 7.975497, 7.455195], [-1.417874, 11.859846, 1.495635], [-1.413692, 11.867884, 4.473018], [-1.408332, 11.874872, 7.447052], [-1.409187, 11.921493, 10.419696], [2.965503, 4.0707, 0.016543], [2.974965, 4.081424, 2.98544], [2.977465, 4.0897, 5.964024], [2.967573, 4.072204, 8.93899], [-0.090807, 7.818769, 2.985165], [-0.093531, 7.810069, 5.964024], [-0.089332, 7.819867, 8.93484], [1.37527, 1.90674, 1.4746], [1.386395, 1.920402, 4.473018], [1.37967, 1.917312, 7.468526], [1.508728, 9.993369, 1.474237], [1.497539, 9.979367, 4.473018], [1.501853, 9.990618, 7.460462], [1.5134, 9.999038, 10.440275], [4.358945, 1.095015, -0.004939], [4.351705, 1.104686, 2.985522], [4.353545, 1.100213, 5.964024], [4.366817, 1.123917, 8.947918], [-1.468085, 10.795669, 2.985598], [-1.469611, 10.799557, 5.964024], [-1.459753, 10.82444, 8.948794], [-0.020209, 4.878016, 1.499968], [-0.017654, 4.879998, 4.473018], [-0.020738, 4.877242, 7.451066], [2.904064, 7.022144, 1.499858], [2.901588, 7.019771, 4.473018], [2.900378, 7.021318, 7.452467], [2.905386, 7.021055, 10.414422], [0.214796, 1.943773, 11.903002], [0.203395, 1.934882, 14.827718], [0.20284, 1.933828, 17.74799], [2.761251, 2.102755, 11.896728], [2.757639, 2.091436, 14.827718], [2.759706, 2.092999, 17.753074], [2.775578, 2.114037, -0.032076], [0.04343, 5.954482, 11.889869], [0.047462, 5.9645, 14.827718], [0.046891, 5.961246, 17.757491], [2.836868, 5.9346, 11.892093], [2.836473, 5.935269, 14.827718], [2.836853, 5.938702, 17.757418], [2.841849, 5.941802, 0.016983], [0.108995, 9.795764, 11.937769], [0.126295, 9.808333, 14.827718], [0.123925, 9.807109, 17.753046], [2.717707, 9.95476, 11.955212], [2.680539, 9.964887, 14.827718], [2.680892, 9.966168, 17.748181], [2.705479, 9.943682, -0.050662], [1.377924, 11.937008, 10.419038], [1.377089, 11.890794, 13.356716], [1.373939, 11.885154, 16.291276], [1.370221, 11.877504, 19.222501], [1.589778, 3.861983, 13.364545], [1.588828, 3.858448, 16.291276], [1.590899, 3.86808, 19.217356], [4.142356, 4.02928, 10.417446], [4.142766, 4.014873, 13.359427], [4.143072, 4.015002, 16.291276], [4.142176, 4.028652, 19.224543], [-1.257818, 7.86951, 13.362815], [-1.259138, 7.884767, 16.291276], [-1.258375, 7.871257, 19.224764], [1.278683, 7.985061, 10.422294], [1.294358, 8.035619, 13.364377], [1.295106, 8.041321, 16.291276], [1.292637, 8.031975, 19.217413], [1.517612, 0.027224, 13.369448], [1.509995, 0.014616, 16.291276], [1.513755, 0.023034, 19.222597], [2.958365, 4.063106, 11.89], [2.954693, 4.054115, 14.827718], [2.956844, 4.062431, 17.75793], [-0.080235, 7.829382, 11.893086], [-0.070759, 7.845654, 14.827718], [-0.072813, 7.837784, 17.75821], [-0.082103, 7.828135, 0.016605], [1.403642, 1.916458, 10.44176], [1.395087, 1.905582, 13.369426], [1.391774, 1.89577, 16.291276], [1.398673, 1.908668, 19.201276], [1.489184, 10.00058, 13.378055], [1.49216, 10.003999, 16.291276], [1.484963, 9.991504, 19.201644], [4.374656, 1.112649, 11.903222], [4.36664, 1.090225, 14.827718], [4.36732, 1.087159, 17.757667], [-1.467407, 10.831876, 11.902019], [-1.482705, 10.809544, 14.827718], [-1.483671, 10.813657, 17.757832], [-1.474574, 10.805123, -0.004921], [-0.016929, 4.861617, 10.414928], [-0.020804, 4.861212, 13.361257], [-0.020172, 4.85966, 16.291276], [-0.018148, 4.862387, 19.227451], [2.901546, 7.036774, 13.359714], [2.904107, 7.040109, 16.291276], [2.901852, 7.037771, 19.227498]]}}, "run_times": ["r²SCAN relaxation of a strained layer in the DFT code, 2 runs (20 atoms): 23 to 44 s each on 16 vCPUs (AMD EPYC).", "r²SCAN bands and permittivity of a strained layer in the DFT code, 2 runs (20 atoms): 193 to 293 s each on 16 vCPUs (AMD EPYC).", "r²SCAN, HSE06, dielectric-dependent hybrid and spin–orbit levels of a strained layer in the DFT code, 2 runs (20 atoms): 45 to 68 s each on 16 vCPUs (AMD EPYC).", "r²SCAN relaxation of the superlattice (140 atoms): 100 s on 16 vCPUs (AMD EPYC)."]}